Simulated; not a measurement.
{"formula": "SrICl", "space_group": "P2_1/m", "property": "spin–orbit splittings at the band edges", "method": {"name": "r²SCAN with spin–orbit coupling", "program": "dft", "known_error": "In our tests on 11 semiconductors with no atom heavier than tellurium, r²SCAN's split-off energies were typically 5% under the measured ones (in Carrier and Wei, arXiv:cond-mat/0403409), while its gaps are usually too narrow, and its spin splittings have had only one test against measurement (Sakano et al., arXiv:1205.3005)."}, "notes": ["The bands, and so the gap, were made self-consistent with spin–orbit coupling, with no atom moved.", "The crystal has an inversion, which with time reversal keeps every level twofold, so no band's spins are split.", "Coordinates of k are in the reciprocal axes of the conventional cell.", "The remaining notes are on the crystal's structure and ground state.", "The gap of a halide in r²SCAN+rVV10 is typically 25 to 35% too narrow, by our tests.", "With spin–orbit coupling a gap in r²SCAN+rVV10 is usually too narrow, so it needn't be nearer the real one than the gap without."], "caution": "The crystal's structure or ground state is in some doubt; see the notes after the results.", "values": {"r²SCAN_gap_without_the_coupling_eV": 4.96, "r²SCAN_gap_with_the_coupling_eV": 4.69, "valence_top_at": "zone-boundary point k = (0, 0, 0.5)", "conduction_bottom_at": "near k = (0.11, 0.34, 0.02)", "valence_spin_splitting_meV": 0, "valence_spin_splitting_coefficient_α_eV_Å": 0, "conduction_spin_splitting_meV": 0, "conduction_spin_splitting_coefficient_α_eV_Å": 0}, "structure": {"cell": {"a": 6.396, "b": 4.68, "c": 7.85, "beta": 109.06}, "sites": [["Sr", "2e", 0.1579, 0.25, 0.2605], ["I", "2e", 0.7172, 0.25, 0.4078], ["Cl", "2e", 0.776, 0.25, 0.9299]], "relaxed_in": "r²SCAN+rVV10", "starting_structure": "a calculated one from the Alexandria database"}, "ground_state": {"method": "r²SCAN+rVV10", "program": "dft", "energy_above_hull_meV_per_atom": 64, "magnetic_order": "none"}, "notes_on_the_results": {"notes": ["Without the coupling, neither edge is a threefold level that lies clear of the other bands, so no split-off energy is given.", "The remaining notes are on the crystal's structure and ground state.", "The crystal lies 64 meV per atom above another structure of this formula, one from the Materials Project in space group Pnma."]}, "run_times": {"this_property": ["r²SCAN single point, 2 runs (6 atoms): 6 s (40 k-points) and 10 s (160 k-points) on 4 vCPUs (Intel Xeon).", "r²SCAN single point with band energies, 4 runs (6 atoms, 40 k-points): from 9 s (bands at 15 k-points) to 15 s (bands at 29 k-points) on 4 vCPUs (Intel Xeon), summing to 47 s.", "r²SCAN+SOC single point with band energies (6 atoms, 40 k-points, with a search for the band edges over many further k-points): 7 s on 16 vCPUs (Intel Xeon).", "Together these used 6.1 vCPU-minutes."]}}